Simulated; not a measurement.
{"formula": "CaZnP", "space_group": "C2/m", "property": "effective masses", "method": {"name": "r²SCAN without spin–orbit coupling or phonons, as the bare bands' conductivity masses, averaged over each edge's carriers at 300 K", "program": "The DFT code and BoltzTraP2 26.3.1", "known_error": "In our tests against HSE06 with spin–orbit coupling, r²SCAN's mean masses were 8% off for the electrons of 12 semiconductors and 13% off for the holes of nine, which were mostly too light."}, "notes": ["A carrier's mass is the harmonic mean over directions.", "The distance to the next band is the least at one k-point, among the states within 0.1 eV of the edge.", "Coordinates of k are in the reciprocal axes of the conventional cell."], "structure": {"cell": {"a": 9.803, "b": 4.07, "c": 6.455, "beta": 100.68}, "sites": [["Ca", "4i", 0.1206, 0, 0.293], ["Zn", "4i", 0.3845, 0, 0.0663], ["P", "4i", 0.1757, 0, 0.7516]], "relaxed_in": "r²SCAN", "starting_structure": "a calculated one from the Open Quantum Materials Database"}, "values": {"electron_mass_mₑ": 1.2, "electron_masses_by_direction_mₑ": {"at 19° from c": 0.96, "along b": 1.0, "at 19° from the normal to the bc plane": 1.8}, "electron_density_of_states_mass_mₑ": 2.8, "effective_density_of_conduction_states_at_300_K_per_cm3": 1.2e+20, "conduction_bottom_at": "zone-boundary point k = (0, 0, 0.5)", "distance_to_the_next_conduction_band_eV": 0.34, "hole_mass_mₑ": 0.76, "hole_masses_by_direction_mₑ": {"at 15° from [10−1]": 0.4, "along b": 0.92, "at 8° from [101]": 3.0}, "hole_density_of_states_mass_mₑ": 1.4, "effective_density_of_valence_states_at_300_K_per_cm3": 3.9e+19, "valence_top_at": "zone-boundary point k = (1, 0, 0)", "distance_to_the_next_valence_band_eV": 0.76}, "ground_state": {"method": "r²SCAN", "program": "dft", "energy_above_hull_meV_per_atom": 75, "magnetic_order": "none"}, "notes_on_the_results": {"notes": ["The remaining notes are on the crystal's structure and ground state.", "At its size, the gap in r²SCAN is typically 20 to 40% too narrow, by our tests, and can be under half the real one."]}, "run_times": {"this_property": ["r²SCAN single point with band energies, 2 runs (6 atoms, 72 k-points): 12 s (bands at 134 k-points) and 12 s (bands at 266 k-points) on 4 vCPUs (AMD EPYC).", "r²SCAN single point with band energies, 3 runs (6 atoms, 72 k-points): from 8 s to 10 s (both of those: bands at 320 k-points) on 16 vCPUs (AMD EPYC), summing to 28 s.", "BoltzTraP2, band interpolation and Boltzmann transport (6 atoms, 3 bands, 664 irreducible k-points): 10 s on 4 vCPUs (AMD EPYC).", "Together these used 9.7 vCPU-minutes."]}}